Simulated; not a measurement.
{"film": "amorphous InGaZnO₄", "defect": "a proton", "series": "Protons in whole cells of amorphous In–Ga–Zn oxides, from film to film", "method": "Plane-wave PAW DFT in our DFT code, at the one k-point (¼, ¼, ¼) and at the film's own fixed lattice. r²SCAN found the structures, with the middle of a smooth cutoff at 330 eV in the searches and then at 540 eV. HSE06, DD-PBE0 and HISS are single points at those structures, at 510 eV. DD-PBE0 has 1/ε∞ = 0.276 of exact exchange, by the film's calculated ε∞, and HISS is a double range-separated hybrid. An even number of electrons was relaxed without spin, and then tested for a lower magnetic state in r²SCAN, but not in the hybrids. \"HSE06, relaxed\" has each structure converged again in HSE06. The search alone was at the k-point (½, ½, ½). A site is named by the metals about its O in the perfect film. The proton was relaxed from three starts on every O, and from more on the lower ones, with no anneal of the film. The hydride was relaxed in holes throughout the cell, and again about the lowest. A minimum or a hop wasn't kept if its atoms that move over 0.5 Å are 20 or more, and form a chain across the cell, and so join their own images. A glass can relax for good when it's disturbed. So at low or limiting minima the defect was undone and the film relaxed, and any gain of over 0.05 eV was added back there, and at each minimum that is nearer to that film than to the first. That test can miss a gain, so a low site may still owe some of its depth to one. It can also find a gain that a form hadn't taken, which puts that form too high. At −1, H was also searched throughout the cell as a hydroxyl beside two electrons that metals trap, mostly by drawing two metals together as the O between them made way. That search was at (¼, ¼, ¼), and passed over any form whose undoing left the glass itself lower. Each such form has its own correction for images. It had no hops, so how fast it arises is unknown. The table's energies are r²SCAN single points at 540 eV on the search's structures. An O's lowest minimum may also be one that the search for hops came upon, and the low sites were searched hardest. The cell's lowest were relaxed again at 540 eV. A linear fit of ours, of the hybrids' energies to interatomic distances, then picked any further minima of charge +1 that a hybrid might put under the lowest, and up to three of those were converged too. One was passed over if it lay in another relaxed film, or if its own or a neighbour's undoing showed a gain in r²SCAN, or by that fit one of over half its depth in a hybrid. No value is the fit's. A formation energy has the Fermi level at the same method's conduction edge, with the atoms at rest, counts O from ½O₂ and H from ½H₂, and has Kumagai and Oba's correction for a charge's images, as the mean over the cell's converged structures at that charge. The level is the Fermi level at which the lowest forms that were found at the two charges tie, wherever they lie in the cell. It's counted from that edge, so one in the gap is negative. Lengths, charges and harmonic wavenumbers are r²SCAN's. In, Ga and Zn count as bonded to O within 2.65, 2.35 and 2.5 Å, and to H within 2.45, 2.2 and 2.25. A bond to O is broken or made if it passes that by 0.15 Å on both sides.", "film's_making": "The film is modelled by 8 cubic, periodic and stoichiometric cells of 168 atoms, with no surface and no hydrogen of their own. A learned potential cooled each from a melt, at 10 K/ps from 1,900 to 700 K, at no pressure. r²SCAN relaxed the cells to zero pressure, though a cube keeps a shear stress of about 1 GPa, and aged them: it put a vacancy (neutral, and +2) or a proton at each O, or a hydride beside each metal atom, relaxed, undid that and relaxed again, and kept any form that was over 0.04 eV lower with no O–O or metal–metal bond. A wider search can still find lower ones. A sputtered or ALD film isn't made so, and its structure may differ.", "known_errors": "In six cells of different compositions, r²SCAN's search for the proton went on with more starts at every O and about 70% more hops, which lowered the lowest site in one, by 0.06 eV. An anneal by a learned potential, of 32 ps at up to 900 K, then led to a deeper site in two, by 0.12 and 0.18 eV (9 and 15% of the long-range barrier), or in all six, by up to 0.5, if changes that span the cell count. None of those cells was of lowered density. Some of a site's depth in a hybrid may be a gain of the film's that r²SCAN lacks. The remaining tests were of defects at single sites in such films. Forms in five compositions were relaxed again in cells eight times as large, in r²SCAN at the lower cutoff and with no new search. Some bare vacancies then gave their electrons to the band, and fell by 0.4 to 1.5 eV (30% of r²SCAN's gap or more), so the small cell can hold forms that a film wouldn't. They were all three neutral ones whose filled level lay within 0.3 eV of the conduction edge, three of 13 from there to 0.7, and seven of nine at +1 within 0.6, but none of 13 deeper forms. With electrons kept at the defect, 39 levels moved by 0.05 eV (root mean square; 4% of that gap), and 81 formation energies by 0.06, but 20 others, in which more than five atoms move over 0.5 Å, by 0.18 (15%). At the same structures, 16 r²SCAN levels differed in VASP by 0.04 eV, and 40 formation energies by 0.07 (root mean squares; 3 and 5% of the gap). From each method's conduction edge, 29 levels lay on average 0.57 eV higher in r²SCAN than in the RPA with G₀W₀'s edge, and 0.40 higher in HSE06 (19 and 14% of G₀W₀'s gap). DD-PBE0's and HISS's differed from the RPA's by 2 and 5% of it (root mean squares), though their gaps are 17% wider. Those tests were made before the hydroxyl was searched at −1. With about twice the starts its energy stayed within 0.05 eV at 17 of 24 sites, fell at six, by up to 0.3 eV (about 25% of r²SCAN's gap), and rose at one, by 0.4. A site then also starts from the whole cell's other minima, which lowered about one in eight, by a median of 0.3 eV and up to 1.2. Others may be missed by as much. In cells eight times as large, 20 forms with two electrons trapped beside one H were relaxed again too. Five of the nine whose filled level lay over r²SCAN's conduction edge or within 0.3 eV of it gave them to the band, but none of 11 deeper ones. With their electrons kept, their levels moved by 0.05 eV (root mean square; 3% of r²SCAN's gap). With the hydroxyl, 13 r²SCAN levels differed in VASP by 0.02 eV (2% of the gap), and 11 lay on average 0.57 eV over the RPA's, HSE06's 0.36 over, DD-PBE0's 0.04 under and HISS's 0.06 over (19, 12, 1 and 2% of G₀W₀'s gap). The correction for images puts its whole charge at the H, which by a model of two point charges lowers its level by about 0.02 eV.", "lab_check": "We found no measured thermodynamic level or formation energy of this defect in an amorphous film, so those and their trends with composition are unchecked. r²SCAN and HSE06 make H a shallow donor in crystalline ZnO, In₂O₃ and β-Ga₂O₃, as H or muonium is observed to be, while DD-PBE0 and HISS put its (+1/−1) level 0.3 eV under β-Ga₂O₃'s conduction edge. In dense amorphous InGaZnO₄ each method makes the lowest H⁺ stabler than the lowest H⁻ up to the conduction edge, in all eight cells, and in HSE06 no neutral atom was stable at any of 58 sites, as measured carriers and muons imply. A hydroxyl beside two trapped electrons, which was searched after that check, is stabler than the cell's lowest H⁺ at the edge in one of them in DD-PBE0 and HISS, and in none in r²SCAN or HSE06. With no bar set, H⁻'s filled level there (at the 50 or so sites where it stood out from the valence band) was on average 27% shallower in HSE06 than a measured state that grows with H but may be OH's, and 3 to 6% deeper in HISS and DD-PBE0. Five of hydrogen's harmonic wavenumbers in crystalline ZnO and In₂O₃ were 5.3% from measured ones in r²SCAN (root mean square, with the stretches' anharmonicity taken out), which just misses our bar of 5%. HSE06's gap of amorphous InGaZnO₄ is 21% under measured ones, and DD-PBE0's and HISS's are 8 to 9% over.", "cell": {"name": "cell 1", "atoms": "In24 Ga24 Zn24 O96", "side_Å": 12.93, "film's_density_g/cm³": 5.84, "defects_per_cm³": "5e+20"}, "table_in_r²SCAN": {"columns": "the O and its metals; and at its lowest minimum, H's distances to that O and to the next in Å, the furthest move of an atom of the film in Å, and the energy. Energies are in eV, over the table's lowest.", "rows": ["72 In2Ga 0.976 2.05 0.9 0.82", "73 InGa2 1.010 1.59 0.8 1.38", "74 Ga3 0.982 2.00 0.9 1.13", "75 Ga2Zn 0.989 2.01 0.6 0.98", "76 InGaZn 1.040 1.44 0.8 0.00", "77 In2Zn2 0.972 2.42 1.0 0.38", "78 InGaZn 1.001 1.82 0.7 1.17", "79 In3Zn 0.969 2.12 0.6 0.76", "80 InGa2 0.975 2.17 0.3 1.32", "81 InGa2 0.996 1.73 0.2 0.80", "82 InGaZn 0.965 2.28 1.0 0.27", "83 GaZn3 0.985 1.74 0.6 0.63", "84 In2GaZn 0.982 2.04 0.9 1.38", "85 InZn2 1.001 1.75 0.6 0.16", "87 Ga2Zn 0.971 2.60 0.6 1.35", "88 In3Ga 1.002 1.69 0.8 1.07", "89 In3Zn 0.993 1.82 0.6 1.32", "90 InGaZn2 0.973 2.16 1.2 1.20", "91 InGaZn 0.977 2.37 0.4 0.78", "92 InZn3 0.970 2.39 1.0 0.99", "93 In2Ga 0.978 1.89 0.4 0.60", "94 In3 0.985 2.08 0.3 0.93", "95 InGaZn2 1.027 1.57 1.1 1.06", "96 In3Zn 0.980 1.96 0.8 0.34", "97 InGa2Zn 0.990 1.77 0.8 1.24", "98 InGaZn 0.986 1.87 0.6 0.90", "99 Ga2Zn 1.010 1.73 0.3 0.83", "100 In2Ga 0.992 1.88 1.0 0.56", "101 Ga2Zn2 0.973 1.89 0.9 0.72", "102 In2Zn 0.968 2.31 0.2 0.63", "103 In2Ga2 0.970 2.38 0.4 0.88", "104 In2Zn 1.004 1.66 0.3 0.19", "105 In2GaZn 0.977 1.78 0.2 1.13", "106 GaZn2 0.972 2.02 1.3 0.56", "107 Ga2Zn 0.971 1.97 1.5 0.79", "108 In2GaZn 0.968 2.19 0.7 0.69", "109 InGaZn 1.007 1.66 0.6 0.56", "110 InGaZn2 0.973 2.03 0.8 1.12", "111 In2GaZn 0.987 1.95 1.1 0.47", "112 InGaZn 1.047 1.49 0.4 0.60", "113 InGa2Zn 0.971 2.20 1.1 0.59", "114 In2Ga 0.975 2.64 0.5 1.13", "115 InGa2 0.972 2.80 0.2 1.26", "116 InGaZn 1.021 1.56 0.4 0.53", "117 In2Zn2 0.987 1.86 1.0 0.76", "118 InGaZn 0.984 1.81 0.4 0.50", "119 In2Ga 1.018 1.61 0.3 0.77", "120 In2GaZn 0.976 2.34 0.5 1.57", "121 Ga2Zn 0.980 1.94 0.9 0.39", "122 InZn3 0.996 1.70 1.5 1.04", "123 InGaZn 0.970 2.29 0.8 0.64", "124 InZn3 0.983 2.03 1.1 0.49", "125 In2Zn 1.056 1.48 0.3 0.37", "126 GaZn2 0.972 2.60 0.6 0.98", "127 InGaZn 0.997 1.73 0.8 0.69", "128 In3Zn 1.035 1.56 0.6 1.30", "129 Ga2Zn 0.970 2.25 0.9 0.30", "130 In2GaZn 1.003 1.67 0.4 0.76", "131 InGaZn2 0.992 1.82 0.8 0.48", "132 In2Ga 0.996 1.73 0.3 0.67", "133 InGa2 0.973 2.48 0.3 1.32", "134 In2GaZn 0.972 2.58 0.7 0.91", "135 InGa2 0.972 2.33 1.1 0.64", "136 InGaZn 0.969 2.32 0.2 0.46", "137 In2Ga 0.967 2.54 0.9 0.32", "138 InZn3 0.970 2.48 0.9 1.01", "139 Ga2Zn 0.971 2.28 1.0 0.70", "140 In2Zn 0.970 2.40 0.5 0.27", "141 InGa2Zn 1.032 1.48 1.3 0.82", "142 In3Ga 0.984 1.88 0.7 0.53", "143 InGaZn 1.002 1.70 0.4 0.86", "144 GaZn2 0.988 1.95 0.7 0.22", "145 In2Zn2 0.979 1.81 0.8 0.33", "146 Zn4 0.980 1.80 1.9 0.26", "147 InGaZn 1.006 1.72 1.2 0.70", "148 Ga2Zn 0.974 2.44 0.3 0.98", "149 InGaZn 1.075 1.41 0.4 0.62", "150 InGa2 1.006 1.74 0.3 1.57", "151 In2GaZn 0.971 2.42 1.2 0.91", "152 In2Ga 1.038 1.55 0.3 0.98", "153 InGa2Zn 0.983 1.99 1.2 0.57", "154 In2GaZn 0.975 2.01 0.8 1.63", "155 In2GaZn 0.970 2.37 0.8 0.86", "156 In2Zn2 1.014 1.53 0.6 1.25", "157 GaZn2 1.013 1.55 1.7 0.60", "158 In3Zn 0.969 2.23 0.8 0.83", "159 Ga3 1.020 1.55 0.7 0.46", "160 InGa2 0.975 2.24 0.6 0.93", "161 In2GaZn 0.977 1.89 0.7 1.71", "162 In2Zn 0.978 2.39 0.4 0.83", "163 In2GaZn 0.992 1.68 1.3 0.85", "164 In2GaZn 1.009 1.67 0.6 0.75", "165 In2GaZn 0.979 1.89 0.6 0.82", "166 InGaZn 0.971 2.30 0.4 0.72"], "mean_eV": 0.8, "standard_deviation_eV": 0.36, "mean_by_metals_eV": {"In2Zn": "0.46 at 5 sites", "GaZn2": "0.59 at 4 sites", "InGaZn": "0.62 at 16 sites", "In2Zn2": "0.68 at 4 sites", "In2Ga": "0.73 at 8 sites", "Ga2Zn": "0.79 at 8 sites", "InGa2Zn": "0.80 at 4 sites", "InZn3": "0.88 at 4 sites", "In3Zn": "0.91 at 5 sites", "InGaZn2": "0.97 at 4 sites", "In2GaZn": "1.03 at 14 sites", "InGa2": "1.15 at 8 sites"}}, "O_on_which_no_minimum_was_kept": {"InGaZn2": 1, "In2Ga": 1}, "cell's_gap_eV": {"r²SCAN": 1.29, "HSE06": 2.4, "DD-PBE0": 3.35, "HISS": 3.29, "HSE06, relaxed": 2.44}, "lowest_at_charge_+1": [{"site": "O 76 (InGaZn)", "its_metals_in_the_perfect_film_(and_how_many_O_each_has)": "Ga at 1.79 Å (4 O), In at 2.05 Å (5 O), Zn at 2.09 Å (5 O)", "hydrogen_is": "a hydroxyl", "hydrogen": [{"nearest_O_Å": 1.04, "next_O_Å": 1.44, "between_those_O_Å": 2.47, "nearest_O's_metals": "Ga at 1.84 Å (4 O), In at 2.12 Å (5 O)", "Bader_charge_e": 0.64}], "H's_wavenumbers_cm⁻¹": [2309, 1331, 1075], "film's_change": {"furthest_move": "Zn by 0.81 Å", "move_over_0.5_Å": "1 Zn and 1 O", "bonds_broken": "2 Zn–O", "bonds_made": "1 Zn–O"}, "atoms_within_3.5_Å_xyz": "H 0.00 0.00 0.00; O 0.44 -0.74 0.59; O -0.79 0.92 -0.78; Ga -0.97 -1.77 1.16; In 2.09 0.08 1.65; O 2.03 1.20 -1.36; In 0.42 0.88 -2.62; Ga -0.92 2.70 -0.03; O -2.59 -1.35 0.34; In -2.91 0.61 -0.62; O -0.34 2.61 1.72; O -1.09 -1.11 2.96; O 3.31 -0.97 0.36; In -1.04 1.20 3.11", "formation_energy_eV": {"r²SCAN": -1.17, "HSE06": -1.08, "DD-PBE0": -0.71, "HISS": -0.87, "HSE06, relaxed": -1.05}}, {"site": "O 76 (InGaZn)", "its_metals_in_the_perfect_film_(and_how_many_O_each_has)": "Ga at 1.79 Å (4 O), In at 2.05 Å (5 O), Zn at 2.09 Å (5 O)", "hydrogen_is": "a hydroxyl", "hydrogen": [{"nearest_O_Å": 1.05, "next_O_Å": 1.42, "between_those_O_Å": 2.46, "nearest_O's_metals": "Ga at 1.84 Å (4 O), In at 2.13 Å (5 O)", "Bader_charge_e": 0.64}], "H's_wavenumbers_cm⁻¹": [2163, 1341, 1094], "film's_change": {"furthest_move": "O by 0.60 Å", "move_over_0.5_Å": "1 O", "bonds_broken": "1 Zn–O"}, "atoms_within_3.5_Å_xyz": "H 0.00 0.00 0.00; O 0.45 -0.72 0.61; O -0.78 0.88 -0.79; Ga -0.97 -1.76 1.16; In 2.10 0.15 1.64; O 2.03 1.24 -1.28; In 0.49 0.83 -2.60; Ga -0.90 2.68 -0.08; O -2.59 -1.35 0.34; In -2.91 0.60 -0.64; O -0.32 2.58 1.69; O -1.10 -1.11 2.96; O 3.30 -0.97 0.38; In -1.04 1.20 3.10", "formation_energy_eV": {"r²SCAN": -1.1, "HSE06": -0.97, "DD-PBE0": -0.59, "HISS": -0.69, "HSE06, relaxed": -0.94}}], "lowest_H⁻_at_charge_−1,_from_168_starts": [{"hydrogen_is": "H on metal", "hydrogen": [{"nearest_O_Å": 2.587, "its_metals": "Zn at 1.62 Å (3 O), In at 1.99 Å (4 O)", "Bader_charge_e": -0.44}], "H's_wavenumbers_cm⁻¹": [1578, 1031, 718], "film's_change": {"furthest_move": "Zn by 0.72 Å", "move_over_0.5_Å": "2 Zn and 1 O", "bonds_broken": "1 In–O and 2 Zn–O", "bonds_made": "1 Ga–O and 2 Zn–O"}, "atoms_within_3.5_Å_xyz": "H 0.00 0.00 0.00; Zn -1.47 0.45 -0.49; In 1.12 0.30 -1.62; Zn 1.33 1.51 1.41; Zn 1.64 -1.57 1.10; O 2.22 -1.15 -0.66; O -0.47 1.65 1.96; O 1.83 1.82 -0.39; O -2.25 -1.44 -0.32; O -0.54 -0.37 -2.75; O 1.75 -0.12 2.38; O 0.05 -2.77 1.09; O -1.18 2.14 -1.71; Ga -1.67 -2.06 1.38; O -3.07 1.38 0.11; O -1.70 -0.96 2.86", "formation_energy_eV": {"r²SCAN": 0.71, "HSE06": 0.53, "DD-PBE0": 0.12, "HISS": 0.15, "HSE06, relaxed": 0.49}}, {"hydrogen_is": "H on metal", "hydrogen": [{"nearest_O_Å": 2.484, "its_metals": "Zn at 1.59 Å (3 O), Zn at 1.74 Å (4 O)", "Bader_charge_e": -0.41}], "H's_wavenumbers_cm⁻¹": [1819, 882, 418], "film's_change": {"furthest_move": "O by 0.44 Å"}, "atoms_within_3.5_Å_xyz": "H 0.00 0.00 0.00; Zn -0.85 0.67 -1.16; Zn 0.51 -1.64 0.27; O 1.69 -0.92 1.57; O -1.20 -0.05 2.35; O 0.23 2.26 -1.52; O -1.02 -2.48 -0.61; O -0.54 -0.72 -2.69; Zn 2.01 1.43 -1.76; O 2.34 2.01 0.11; Ga 0.49 -0.59 3.03; O -2.57 1.55 -0.99; Zn 0.63 3.13 0.20; O 1.90 -2.62 -0.84; Zn -1.47 1.89 2.47; O 2.82 -0.31 -1.98; In 1.43 -1.63 -2.70", "formation_energy_eV": {"r²SCAN": 1.08, "HSE06": 1.0, "DD-PBE0": 0.6, "HISS": 0.67, "HSE06, relaxed": 0.96}}], "level_(+1/−1)_with_H⁻_alone_at_−1,_from_the_conduction_edge_eV": {"r²SCAN": 0.94, "HSE06": 0.8, "DD-PBE0": 0.41, "HISS": 0.51, "HSE06, relaxed": 0.77}, "methods_agree_on_its_sign": true, "lowest_hydroxyls_beside_two_trapped_electrons_at_charge_−1,_from_404_starts": [{"hydrogen_is": "a hydroxyl", "hydrogen": [{"nearest_O_Å": 0.992, "next_O_Å": 1.74, "between_those_O_Å": 2.72, "nearest_O's_metals": "Zn at 2.05 Å (5 O), In at 2.24 Å (4 O), In at 2.40 Å (6 O)", "Bader_charge_e": 0.6}], "trapped_electrons": {"of_the_highest_filled_level": "In with 4 O has 19% (and gains 0.63 e), In with 4 O has 15% (and gains 0.49 e)", "closest_of_those_metals": "In–In at 2.72 Å, against 3.56 in the perfect film"}, "H's_wavenumbers_cm⁻¹": [3182, 1072, 1061], "film's_change": {"furthest_move": "O by 2.08 Å", "move_over_0.5_Å": "3 O, 1 In and 3 Zn", "bonds_broken": "2 In–O, 1 Ga–O and 2 Zn–O", "bonds_made": "1 Ga–O and 4 Zn–O"}, "atoms_within_3.5_Å_xyz": "H 0.00 0.00 0.00; O 0.34 0.64 0.68; O -0.29 -1.33 -1.09; Zn 2.34 0.27 0.48; O -1.40 1.53 -1.39; In -0.24 -0.48 2.53; O -2.10 -0.66 1.42; Zn -0.81 -0.13 -2.51; In 0.10 2.83 -0.26; In -2.64 1.13 0.37; In 1.59 -2.27 -0.91; In -2.06 -2.15 -0.20; O 2.03 2.17 -0.74; O 2.75 -0.55 -1.44; O 2.54 -1.68 1.03", "formation_energy_eV": {"r²SCAN": 0.11, "HSE06": -0.11, "DD-PBE0": -0.51, "HISS": -0.35, "HSE06, relaxed": -0.16}, "notes": ["The film doesn't go back once this form is undone, but in r²SCAN stays 1.68 eV over where it began, which could hide a gain of its own."]}], "that_level_with_the_lower_of_H⁻_and_a_hydroxyl_beside_two_trapped_electrons_eV": {"r²SCAN": 0.64, "HSE06": 0.48, "DD-PBE0": 0.1, "HISS": 0.26, "HSE06, relaxed": 0.44}, "methods_agree_on_that_one's_sign": true, "notes": ["The defect was undone at 74 minima of charge +1, and the film gained under 0.05 eV at each."], "run_times": ["rough r²SCAN relaxations of a search, in our DFT code, 162 runs (168 to 169 atoms): 51 to 3,260 s each on 4 vCPUs (AMD EPYC, Intel Xeon).", "r²SCAN single points at the search's sites, with the search for lower states, in our DFT code, 4 runs (169 atoms): 88 to 108 s each on one H200.", "r²SCAN single points at the search's sites, with the search for lower states, in our DFT code (169 atoms): 24 s on one H100.", "rough r²SCAN relaxations of a search, in our DFT code, 21 runs (169 atoms): 30 to 55 s each on one H200.", "r²SCAN relaxation and single point, in our DFT code, 10 runs (169 atoms): 13 to 20 s each on one H200.", "single points in HSE06, DD-PBE0, HISS, with the search for lower states, in our DFT code, 20 runs (168 to 169 atoms): 38 to 60 s each on one H200.", "HSE06 relaxation and single point, in our DFT code, 11 runs (168 to 169 atoms): 20 to 27 s each on one H200.", "r²SCAN relaxation and single point, in our DFT code, 4 runs (168 to 169 atoms): 214 to 491 s each on 8 vCPUs (AMD EPYC, Intel Xeon).", "single points in r²SCAN, HSE06, DD-PBE0, HISS, with the search for lower states, in our DFT code (168 atoms): 117 s on one H200.", "single points in HSE06, with the search for lower states, in our DFT code (168 atoms): 53 s on one H200.", "the whole cell's rough r²SCAN force constants, by finite differences, in our DFT code, 16 runs (169 atoms): 121 to 194 s each on one H200.", "r²SCAN saddle search and single point, in our DFT code, 9 runs (169 atoms): 14 to 30 s each on one H200.", "HSE06 saddle search and single point, in our DFT code, 9 runs (169 atoms): 27 to 42 s each on one H200.", "the molecule H₂ in each method, in our DFT code (2 atoms): 114 s on 8 vCPUs (AMD EPYC).", "r²SCAN saddle search and single point, in our DFT code, 10 runs (169 atoms): 228 to 567 s each on 8 vCPUs (AMD EPYC, Intel Xeon).", "single points in HSE06, DD-PBE0, HISS, with the search for lower states, in our DFT code, 12 runs (169 atoms): 39 to 66 s each on one H100.", "HSE06 saddle search and single point, in our DFT code, 10 runs (169 atoms): 30 to 44 s each on one H100.", "the whole cell's rough r²SCAN force constants, by finite differences, in our DFT code, 10 runs (169 atoms): 140 to 176 s each on one H100.", "HSE06 relaxation and single point, in our DFT code, 2 runs (169 atoms): 24 to 38 s each on one H100.", "r²SCAN force constants by finite differences, in our DFT code, 9 runs (169 atoms): 11 to 18 s each on one H200.", "r²SCAN force constants by finite differences, in our DFT code (169 atoms): 385 s on 8 vCPUs (AMD EPYC)."]}